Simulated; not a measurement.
{"formula": "CsHg", "space_group": "P-1", "property": "plasma frequency and Fermi velocity", "method": {"name": "r²SCAN", "program": "The DFT code and BoltzTraP2 26.3.1", "known_error": "In our tests on 28 metals, its plasma frequencies missed the measured ones by 13% in the median and were mostly too high, most of all in the magnets Fe and FeSn, at 1.7 and 2.6 times the measured."}, "notes": ["BoltzTraP2 interpolated the bands from 2100 irreducible k-points. The sums over the Fermi surface are at 300 K, without spin–orbit coupling. The plasma frequency is Drude's, unscreened. All electrons are taken to have one mean free path λ, which isn't calculated. Correlations that make electrons heavier are left out."], "structure": {"cell": {"a": 7.294, "b": 7.6, "c": 7.683, "alpha": 107.99, "beta": 103.9, "gamma": 91.89}, "sites": [["Cs", "2i", 0.1894, 0.2862, 0.1375], ["Cs", "2i", 0.2573, 0.8401, 0.5538], ["Hg", "2i", 0.3128, 0.3953, 0.7139], ["Hg", "2i", 0.3632, 0.743, 0.0545]], "relaxed_in": "r²SCAN", "starting_structure": "a calculated one from the Materials Project"}, "values": {"plasma_frequency_eV": 1.83, "rms_fermi_velocity_1e5_m_per_s": 2.96, "resistivity_times_mean_free_path_1e-16_ohm_m2": 47.2, "lowest_plasma_frequency_eV": 1.68, "highest_plasma_frequency_eV": 2.06, "resistivity_times_mean_free_path_along_best_axis_1e-16_ohm_m2": 38.3, "resistivity_times_mean_free_path_along_worst_axis_1e-16_ohm_m2": 55.0}, "ground_state": {"method": "r²SCAN", "program": "dft", "energy_above_hull_meV_per_atom": 0, "magnetic_order": "none"}, "notes_on_the_results": {"notes": ["The plasma frequency is 2.06 eV at 9° from [011], 1.73 at 2° from [11−1] and 1.68 at 22° from [101], with a root mean square of 1.83. On their own k-mesh, these sums have 0.72 states per eV and atom at the Fermi level.", "The resistivity times λ is 38.3 × 10⁻¹⁶ Ω m² at 17° from the normal to the ac plane, 51.7 at 17° from c and 55.0 at 7° from the normal to the bc plane, with a harmonic mean of 47.2."]}, "run_times": {"this_property": ["r²SCAN single point with band energies, 7 runs (8 atoms, 120 k-points): from 17 s (bands at 106 k-points) to 85 s (bands at 2,100 k-points) on 16 vCPUs (AMD EPYC), summing to 4.1 min.", "BoltzTraP2, band interpolation and Boltzmann transport, 4 runs (8 atoms, 4 bands): from 3 s (284 irreducible k-points) to 18 s (2,100 irreducible k-points) on 4 vCPUs (AMD EPYC), summing to 29 s.", "Together these used 68 vCPU-minutes."]}}